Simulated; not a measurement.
{"formula": "Ba3Pd2Bi4", "space_group": "C2/m", "property": "plasma frequency and Fermi velocity", "method": {"name": "r²SCAN+rVV10", "program": "The DFT code and BoltzTraP2 26.3.1", "known_error": "In our tests on 28 metals, its plasma frequencies missed the measured ones by 13% in the median and were mostly too high, most of all in the magnets Fe and FeSn, at 1.7 and 2.6 times the measured."}, "notes": ["BoltzTraP2 interpolated the bands from 599 irreducible k-points. The sums over the Fermi surface are at 300 K, without spin–orbit coupling. The plasma frequency is Drude's, unscreened. All electrons are taken to have one mean free path λ, which isn't calculated. Correlations that make electrons heavier are left out."], "structure": {"cell": {"a": 12.362, "b": 4.893, "c": 9.501, "beta": 99.08}, "sites": [["Ba", "2a", 0, 0, 0], ["Ba", "4i", 0.3879, 0, 0.302], ["Pd", "4i", 0.2891, 0, 0.5878], ["Bi", "4i", 0.0986, 0, 0.3858], ["Bi", "4i", 0.2889, 0, 0.8985]], "relaxed_in": "r²SCAN+rVV10", "starting_structure": "a calculated one from the Alexandria database"}, "values": {"plasma_frequency_eV": 2.66, "rms_fermi_velocity_1e5_m_per_s": 4.39, "resistivity_times_mean_free_path_1e-16_ohm_m2": 32.7, "lowest_plasma_frequency_eV": 1.69, "highest_plasma_frequency_eV": 3.25, "resistivity_times_mean_free_path_along_best_axis_1e-16_ohm_m2": 24.6, "resistivity_times_mean_free_path_along_worst_axis_1e-16_ohm_m2": 62.9}, "ground_state": {"method": "r²SCAN+rVV10", "program": "dft", "energy_above_hull_meV_per_atom": 45, "magnetic_order": "none"}, "notes_on_the_results": {"notes": ["The plasma frequency is 3.25 eV at 13° from [10−1], 2.80 along b and 1.69 at 2° from [101], with a root mean square of 2.66. On their own k-mesh, these sums have 0.44 states per eV and atom at the Fermi level.", "The resistivity times λ is 24.6 × 10⁻¹⁶ Ω m² at 14° from [10−1], 28.3 along b and 62.9 along [101], with a harmonic mean of 32.7.", "The remaining notes are on the crystal's structure and ground state.", "Another structure of this formula, one from Alexandria in space group C2/m too but with its atoms arranged differently, lies 13 meV per atom below the crystal."]}, "run_times": {"this_property": ["r²SCAN+rVV10 single point with band energies, 5 runs (9 atoms, 192 k-points): from 14 s (bands at 218 k-points) to 35 s (bands at 320 k-points) on 16 vCPUs (AMD EPYC), summing to 2.0 min.", "BoltzTraP2, band interpolation and Boltzmann transport, 3 runs (9 atoms, 5 bands): from 3 s (85 irreducible k-points) to 4 s (599 irreducible k-points) on 4 vCPUs (AMD EPYC), summing to 11 s.", "Together these used 32 vCPU-minutes."]}}